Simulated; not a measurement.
{"formula": "Pb4ZrTi3O12", "space_group": "I4mm", "property": "point defect", "of": {"defect": "N on O's site", "site": ["O", "8d", 0.2482, 0, 0.8185]}, "method": {"name": "DD-RSH-CAM supercell at one k-point, with the atoms held where r²SCAN left them after a search in PBEsol, and corrected for its size", "program": "VASP 6.6.1, with our DFT code for the band gap and the permittivities, and pydefect 0.10.1 for the correction", "known_error": "Four deep acceptors' levels were 0.4 to 1.2 eV deeper than measured."}, "notes": ["Charges from +1 to −1 were calculated, in a supercell of 80 atoms whose images lie 11.1 Å apart. There, at one mean-value k-point, away from Γ, VASP relaxed ten defect structures with PBEsol, and then, with r²SCAN, the best at each charge that the defect held. A relaxation stops, often at its first step in the second functional, once it is predicted to gain under 4 meV more in the first or 8 meV in the second, and that gain is counted. One that runs out of steps may have up to 50 meV left. The size correction (after Kumagai and Oba) uses a static permittivity of 20 to 99 by axis. Of three sites it is on the one that is lowest at a charge of −1, by 0.18 and 0.27 eV in PBEsol. Its other charges were started only there, and on another site its levels may differ. Of the five sites that O has, only three were calculated.", "Each charge's spin was chosen in PBEsol, at a k-point that splits degenerate levels, so a higher one may be the true one. Only the nearest neighbours are listed, so longer bonds may be left out.", "The remaining notes are on the crystal's structure and ground state.", "The gap in r²SCAN is typically 20 to 30% too narrow, by our tests."], "values": {"host_band_gap_eV": 3.9, "stable_charges": [1, -1], "further_charges_may_be_stable": true, "transition_levels": [{"charges": "+1/-1", "above_valence_band_eV": 1.14, "below_conduction_band_eV": 2.76}]}, "structure": {"cell": {"a": 7.869, "c": 8.669}, "sites": [["Pb", "8c", 0.241, 0.241, 0], ["Zr", "2a", 0, 0, 0.2853], ["Ti", "2a", 0, 0, 0.7703], ["Ti", "4b", 0, 0.5, 0.2744], ["O", "2a", 0, 0, 0.0594], ["O", "2a", 0, 0, 0.5675], ["O", "4b", 0, 0.5, 0.0734], ["O", "8d", 0.2482, 0, 0.8185], ["O", "8d", 0.2601, 0, 0.3261]], "relaxed_in": "r²SCAN", "starting_structure": "an ordered model of a disordered alloy, made by putting other elements into a structure from the Materials Project or the Crystallography Open Database and relaxing it with the learned potential PET-OMat"}, "ground_state": {"method": "r²SCAN", "program": "our DFT code", "energy_above_hull_meV_per_atom": 17, "magnetic_order": "none"}, "notes_on_the_results": {"notes": ["VASP then ran DD-RSH-CAM on four of the defect's structures and on the perfect cell, with the atoms held. Those are the states that were stable in r²SCAN or might become so, and the hybrid hasn't tested any other charge. The valence-band top is the perfect cell's highest level, moved by r²SCAN's step from its k-point to the true top, and the gap of 3.9 eV is DD-RSH-CAM's by our DFT code. These values leave out spin–orbit coupling, which narrows the ground state's gap by 0.02 eV. DD-RSH-CAM's share of exact exchange falls from 100% at short range to 17% at long range, which is the inverse of the crystal's electronic permittivity, and is half way between at 0.3 Å. Where a band edge is made of d levels whose shell isn't full, DD-RSH-CAM's gap can be far too wide: by 1 to 3 eV in the monoxides from MnO to NiO (Liu et al., 2020, J. Phys.: Condens. Matter 32, 015502). In our tests it is 0.7 eV too wide in TiO₂, whose shell is empty, and in LiCoO₂, whose cobalt has no moment, it is 6.5 eV where HSE06 gives 4.2.", "As the Fermi level rises through the gap, the defect's charge goes from +1 to −1. (+1/−1) lies 1.14 eV above the valence-band top and 2.76 eV below the conduction-band bottom. It takes more than one electron at once, but there the charge 0 lies 0.02 eV higher, so near that a negative U isn't shown.", "Counting from the valence-band top, the study from r²SCAN's energies, in HSE06's gap of 3.3 eV, has (+1/0) at 0.64 eV; (0/−1) at 0.73 eV. That puts (+1/0) 2.69 eV and (0/−1) 2.60 eV below HSE06's conduction-band bottom.", "At a charge of −1, it has 2 Ti at 1.94 Å, where O had 2 Ti at 2.01 Å. At a charge of +1, with two unpaired electrons and 66% of the atoms' spin on one N, it has 2 Ti at 2.14 Å, where O had 2 Ti at 2.01 Å."]}, "run_times": {"this_property": ["Our DFT code, r²SCAN DFPT permittivity and Born charges with their ground state (20 atoms, 75 k-points, 75-point k-mesh for the density and further k-points of its own for the field's response): 24 s on 16 vCPUs (AMD EPYC).", "Our DFT code, RPA@r²SCAN dielectric matrix at one q-point with its ground state (20 atoms, 2 k-points, 1,120 empty bands, 150 eV screening cutoff): 25 s on 16 vCPUs (AMD EPYC).", "Our DFT code, DD-RSH-CAM single point (20 atoms, 32 k-points): 49 s on 16 vCPUs (AMD EPYC).", "Our DFT code, r²SCAN single point (20 atoms, 32 k-points): 10 s on 4 vCPUs (AMD EPYC).", "Our DFT code, HSE06 single point (20 atoms, 32 k-points): 41 s on 16 vCPUs (AMD EPYC).", "Our DFT code, r²SCAN single point with band energies (20 atoms, 4×4×4 k-mesh, bands at 4 k-points): 15 s on 4 vCPUs (AMD EPYC).", "Our DFT code, r²SCAN DFPT Γ-point phonons, permittivity and Born charges with their ground state (20 atoms, 75 k-points, 75-point k-mesh for the density and further k-points of its own for the field's response): 69 s on 16 vCPUs (AMD EPYC).", "Our DFT code, r²SCAN DFPT Γ-point phonons with their ground state (20 atoms, 6×6×6 k-mesh): 2.3 min on 16 vCPUs (AMD EPYC).", "pydefect, finite-size charge corrections, 16 runs: 2 to 4 s each on 4 vCPUs, summing to 49 s.", "Its runs, timed or not, include those on the perfect crystal, and the semilocal search for the defect's structures."]}}